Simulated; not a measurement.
{"series": "on β-Si₃N₄(0001) with 6.0 NH₂ and 6.0 NH per nm²: first a precursor of Si binds at N–H and loses Cl as HCl; and in this step the grafted group loses Cl as HCl to another N–H", "what_changes": "the rest of the precursor", "about": "These values are gathered from the members' own records, and the series may have further members that aren't given here. A pair of members is compared in the methods that have both. The methods disagree on it if two put it in opposite orders, each by more than any stated margin, and it's otherwise too close to tell if one is within that margin. Signs are counted likewise. A percentage is null where the mean size is within the margin. Agreement between methods doesn't show that they're right.", "quantities": [{"quantity": "the barrier from the lowest earlier minimum on the surface to the saddle, in eV", "methods_and_checks": [{"for": ["SiCl₄", "SiH₂Cl₂", "Si₂Cl₆"], "about": "Plane-wave PAW DFT on slabs in the DFT code, with no zero-point terms. A learned potential proposed the structures, r²SCAN+rVV10 converged them, and any other method is a single point on those. This sort of step missed our check against measurements. Against 4 measured apparent activation energies, of silanes with silica's OH and of water with Al–CH₃, with zero-point terms added, r²SCAN+rVV10 was off by 0.27 eV on average (31% of their mean size), and too low in 2. On the same structures the error was 0.26 eV (30%) in HSE06-D3(BJ), 0.28 eV (33%) in rev-vdW-DF2, 0.48 eV (56%) in RPBE. Of 5 differences over 0.3 eV between those cases, r²SCAN+rVV10 had the right sign in 3, and was off by 0.45 eV (55%) on average. One reference was measured in supercritical CO₂, and one is our slope through two measured rates. No barrier of a metal precursor, or on a nitride, was checked. As a rough test of energies, one molecule's ligand exchanges in r²SCAN+rVV10 released this share of a whole cycle's measured heat, which includes the film's condensation: 72% for Al₂O₃. RPBE has no dispersion term, so can put a state that dispersion binds, as it does a large adsorbed molecule, far too high. The methods' agreement is therefore also counted without it. A value “on a cluster” is a hybrid's on the slab, corrected to the named method on a cluster that is cut from it, and so isn't independent of that hybrid's."}, {"for": ["SiHCl₃"], "about": "Plane-wave PAW DFT on slabs in the DFT code, with no zero-point terms. A learned potential proposed the structures, r²SCAN+rVV10 converged them, and any other method is a single point on those. This sort of step missed our check against measurements. Against 4 measured apparent activation energies, of silanes with silica's OH and of water with Al–CH₃, with zero-point terms added, r²SCAN+rVV10 was off by 0.27 eV on average (31% of their mean size), and too low in 2. On the same structures the error was 0.26 eV (30%) in HSE06-D3(BJ), 0.28 eV (33%) in rev-vdW-DF2, 0.48 eV (56%) in RPBE. Of 5 differences over 0.3 eV between those cases, r²SCAN+rVV10 had the right sign in 3, and was off by 0.45 eV (55%) on average. One reference was measured in supercritical CO₂, and one is our slope through two measured rates. No barrier of a metal precursor, or on a nitride, was checked. As a rough test of energies, one molecule's ligand exchanges in r²SCAN+rVV10 released this share of a whole cycle's measured heat, which includes the film's condensation: 72% for Al₂O₃. RPBE has no dispersion term, so can put a state that dispersion binds, as it does a large adsorbed molecule, far too high. The methods' agreement is therefore also counted without it."}], "members": [{"member": "SiCl₄", "r²SCAN+rVV10": 1.96, "CCSD(T) on a cluster": 2.16, "HSE06-D3(BJ)": 1.92, "rev-vdW-DF2": 1.86, "RPBE": 2.53, "ωB97M-V": 2.1}, {"member": "SiHCl₃", "note": "Only a later part of the step has a saddle."}, {"member": "SiH₂Cl₂", "note": "Its own record lists a doubt. Its step draws two distant sites together, and its energies may be far lower at a closer pair. Its largest rise ends at a product far above its lowest.", "r²SCAN+rVV10": 1.74, "CCSD(T) on a cluster": 1.82, "HSE06-D3(BJ)": 1.76, "rev-vdW-DF2": 1.66, "RPBE": 1.59, "ωB97M-V": 1.76}, {"member": "Si₂Cl₆", "note": "Its own record lists a doubt. Its step draws two distant sites together, and its energies may be far lower at a closer pair. Its largest rise ends at a product far above its lowest. Its saddle is very loose, or another motion's.", "r²SCAN+rVV10": 1.62, "CCSD(T) on a cluster": 1.56, "HSE06-D3(BJ)": 1.6, "rev-vdW-DF2": 1.54, "RPBE": 1.55, "ωB97M-V": 1.52}], "agreement": {"margin": 0.03, "all methods but CCSD(T) on a cluster and RPBE": {"on_each_member's_sign": {"agree": 3, "disagree": 0}, "on_each_pair's_order": {"agree": 3, "disagree": 0}}, "all methods": {"on_each_member's_sign": {"agree": 3, "disagree": 0}, "on_each_pair's_order": {"agree": 3, "disagree": 0}}, "HSE06-D3(BJ) against r²SCAN+rVV10": {"on_each_member's_sign": {"agree": 3, "disagree": 0}, "on_each_pair's_order": {"agree": 3, "disagree": 0}, "mean_difference": -0.0133, "mean_absolute_difference_as_percent_of_the_mean_size": 1.5, "mean_absolute_difference_in_changes_between_members_as_percent_of_their_mean_size": 17.6}, "rev-vdW-DF2 against r²SCAN+rVV10": {"on_each_member's_sign": {"agree": 3, "disagree": 0}, "on_each_pair's_order": {"agree": 3, "disagree": 0}, "mean_difference": -0.0867, "mean_absolute_difference_as_percent_of_the_mean_size": 4.9, "mean_absolute_difference_in_changes_between_members_as_percent_of_their_mean_size": 5.9}, "ωB97M-V against r²SCAN+rVV10": {"on_each_member's_sign": {"agree": 3, "disagree": 0}, "on_each_pair's_order": {"agree": 3, "disagree": 0}, "mean_difference": 0.02, "mean_absolute_difference_as_percent_of_the_mean_size": 4.9, "mean_absolute_difference_in_changes_between_members_as_percent_of_their_mean_size": 70.6}, "CCSD(T) on a cluster against r²SCAN+rVV10": {"on_each_member's_sign": {"agree": 3, "disagree": 0}, "on_each_pair's_order": {"agree": 3, "disagree": 0}, "mean_difference": 0.0733, "mean_absolute_difference_as_percent_of_the_mean_size": 6.4, "mean_absolute_difference_in_changes_between_members_as_percent_of_their_mean_size": 76.5}, "RPBE against r²SCAN+rVV10": {"on_each_member's_sign": {"agree": 3, "disagree": 0}, "on_each_pair's_order": {"agree": 3, "disagree": 0}, "mean_difference": 0.117, "mean_absolute_difference_as_percent_of_the_mean_size": 14.8, "mean_absolute_difference_in_changes_between_members_as_percent_of_their_mean_size": 211.8}}}, {"quantity": "the largest rise on the whole way from the reactants to the products, any desorption included, in eV", "methods_and_checks": [{"for": ["SiCl₄", "SiH₂Cl₂", "Si₂Cl₆"], "about": "Plane-wave PAW DFT on slabs in the DFT code, with no zero-point terms. A learned potential proposed the structures, r²SCAN+rVV10 converged them, and any other method is a single point on those. This sort of step missed our check against measurements. Against 4 measured apparent activation energies, of silanes with silica's OH and of water with Al–CH₃, with zero-point terms added, r²SCAN+rVV10 was off by 0.27 eV on average (31% of their mean size), and too low in 2. On the same structures the error was 0.26 eV (30%) in HSE06-D3(BJ), 0.28 eV (33%) in rev-vdW-DF2, 0.48 eV (56%) in RPBE. Of 5 differences over 0.3 eV between those cases, r²SCAN+rVV10 had the right sign in 3, and was off by 0.45 eV (55%) on average. One reference was measured in supercritical CO₂, and one is our slope through two measured rates. No barrier of a metal precursor, or on a nitride, was checked. As a rough test of energies, one molecule's ligand exchanges in r²SCAN+rVV10 released this share of a whole cycle's measured heat, which includes the film's condensation: 72% for Al₂O₃. RPBE has no dispersion term, so can put a state that dispersion binds, as it does a large adsorbed molecule, far too high. The methods' agreement is therefore also counted without it. A value “on a cluster” is a hybrid's on the slab, corrected to the named method on a cluster that is cut from it, and so isn't independent of that hybrid's."}, {"for": ["SiHCl₃"], "about": "Plane-wave PAW DFT on slabs in the DFT code, with no zero-point terms. A learned potential proposed the structures, r²SCAN+rVV10 converged them, and any other method is a single point on those. This sort of step missed our check against measurements. Against 4 measured apparent activation energies, of silanes with silica's OH and of water with Al–CH₃, with zero-point terms added, r²SCAN+rVV10 was off by 0.27 eV on average (31% of their mean size), and too low in 2. On the same structures the error was 0.26 eV (30%) in HSE06-D3(BJ), 0.28 eV (33%) in rev-vdW-DF2, 0.48 eV (56%) in RPBE. Of 5 differences over 0.3 eV between those cases, r²SCAN+rVV10 had the right sign in 3, and was off by 0.45 eV (55%) on average. One reference was measured in supercritical CO₂, and one is our slope through two measured rates. No barrier of a metal precursor, or on a nitride, was checked. As a rough test of energies, one molecule's ligand exchanges in r²SCAN+rVV10 released this share of a whole cycle's measured heat, which includes the film's condensation: 72% for Al₂O₃. RPBE has no dispersion term, so can put a state that dispersion binds, as it does a large adsorbed molecule, far too high. The methods' agreement is therefore also counted without it."}], "members": [{"member": "SiCl₄", "r²SCAN+rVV10": 1.96, "CCSD(T) on a cluster": 2.16, "HSE06-D3(BJ)": 1.92, "rev-vdW-DF2": 1.86, "RPBE": 2.53, "ωB97M-V": 2.1}, {"member": "SiHCl₃", "note": "Only a later part of the step has a saddle."}, {"member": "SiH₂Cl₂", "note": "Its own record lists a doubt. Its step draws two distant sites together, and its energies may be far lower at a closer pair. Its largest rise ends at a product far above its lowest.", "r²SCAN+rVV10": 1.93, "CCSD(T) on a cluster": 1.85, "HSE06-D3(BJ)": 1.93, "rev-vdW-DF2": 1.82, "RPBE": 1.6, "ωB97M-V": 1.86}, {"member": "Si₂Cl₆", "note": "Its own record lists a doubt. Its step draws two distant sites together, and its energies may be far lower at a closer pair. Its largest rise ends at a product far above its lowest.", "r²SCAN+rVV10": 1.87, "CCSD(T) on a cluster": 1.75, "HSE06-D3(BJ)": 1.88, "rev-vdW-DF2": 1.76, "RPBE": 1.55, "ωB97M-V": 1.78}], "agreement": {"margin": 0.03, "all methods but CCSD(T) on a cluster and RPBE": {"on_each_member's_sign": {"agree": 3, "disagree": 0}, "on_each_pair's_order": {"agree": 2, "disagree": 0, "too_close_to_tell": 1}}, "all methods": {"on_each_member's_sign": {"agree": 3, "disagree": 0}, "on_each_pair's_order": {"agree": 2, "disagree": 0, "too_close_to_tell": 1}}, "HSE06-D3(BJ) against r²SCAN+rVV10": {"on_each_member's_sign": {"agree": 3, "disagree": 0}, "on_each_pair's_order": {"agree": 2, "disagree": 0, "too_close_to_tell": 1}, "mean_difference": -0.01, "mean_absolute_difference_as_percent_of_the_mean_size": 0.9, "mean_absolute_difference_in_changes_between_members_as_percent_of_their_mean_size": 55.6}, "rev-vdW-DF2 against r²SCAN+rVV10": {"on_each_member's_sign": {"agree": 3, "disagree": 0}, "on_each_pair's_order": {"agree": 2, "disagree": 0, "too_close_to_tell": 1}, "mean_difference": -0.107, "mean_absolute_difference_as_percent_of_the_mean_size": 5.6, "mean_absolute_difference_in_changes_between_members_as_percent_of_their_mean_size": 11.1}, "ωB97M-V against r²SCAN+rVV10": {"on_each_member's_sign": {"agree": 3, "disagree": 0}, "on_each_pair's_order": {"agree": 2, "disagree": 0, "too_close_to_tell": 1}, "mean_difference": -0.00667, "mean_absolute_difference_as_percent_of_the_mean_size": 5.2, "mean_absolute_difference_in_changes_between_members_as_percent_of_their_mean_size": 255.6}, "CCSD(T) on a cluster against r²SCAN+rVV10": {"on_each_member's_sign": {"agree": 3, "disagree": 0}, "on_each_pair's_order": {"agree": 2, "disagree": 0, "too_close_to_tell": 1}, "mean_difference": 0.0, "mean_absolute_difference_as_percent_of_the_mean_size": 6.9, "mean_absolute_difference_in_changes_between_members_as_percent_of_their_mean_size": 355.6}, "RPBE against r²SCAN+rVV10": {"on_each_member's_sign": {"agree": 3, "disagree": 0}, "on_each_pair's_order": {"agree": 2, "disagree": 0, "too_close_to_tell": 1}, "mean_difference": -0.0267, "mean_absolute_difference_as_percent_of_the_mean_size": 21.2, "mean_absolute_difference_in_changes_between_members_as_percent_of_their_mean_size": 1000.0}}}, {"quantity": "the reaction energy, in eV", "methods_and_checks": [{"for": ["SiCl₄", "SiH₂Cl₂", "Si₂Cl₆"], "about": "Plane-wave PAW DFT on slabs in the DFT code, with no zero-point terms. A learned potential proposed the structures, r²SCAN+rVV10 converged them, and any other method is a single point on those. This sort of step missed our check against measurements. Against 4 measured apparent activation energies, of silanes with silica's OH and of water with Al–CH₃, with zero-point terms added, r²SCAN+rVV10 was off by 0.27 eV on average (31% of their mean size), and too low in 2. On the same structures the error was 0.26 eV (30%) in HSE06-D3(BJ), 0.28 eV (33%) in rev-vdW-DF2, 0.48 eV (56%) in RPBE. Of 5 differences over 0.3 eV between those cases, r²SCAN+rVV10 had the right sign in 3, and was off by 0.45 eV (55%) on average. One reference was measured in supercritical CO₂, and one is our slope through two measured rates. No barrier of a metal precursor, or on a nitride, was checked. As a rough test of energies, one molecule's ligand exchanges in r²SCAN+rVV10 released this share of a whole cycle's measured heat, which includes the film's condensation: 72% for Al₂O₃. RPBE has no dispersion term, so can put a state that dispersion binds, as it does a large adsorbed molecule, far too high. The methods' agreement is therefore also counted without it. A value “on a cluster” is a hybrid's on the slab, corrected to the named method on a cluster that is cut from it, and so isn't independent of that hybrid's."}, {"for": ["SiHCl₃"], "about": "Plane-wave PAW DFT on slabs in the DFT code, with no zero-point terms. A learned potential proposed the structures, r²SCAN+rVV10 converged them, and any other method is a single point on those. This sort of step missed our check against measurements. Against 4 measured apparent activation energies, of silanes with silica's OH and of water with Al–CH₃, with zero-point terms added, r²SCAN+rVV10 was off by 0.27 eV on average (31% of their mean size), and too low in 2. On the same structures the error was 0.26 eV (30%) in HSE06-D3(BJ), 0.28 eV (33%) in rev-vdW-DF2, 0.48 eV (56%) in RPBE. Of 5 differences over 0.3 eV between those cases, r²SCAN+rVV10 had the right sign in 3, and was off by 0.45 eV (55%) on average. One reference was measured in supercritical CO₂, and one is our slope through two measured rates. No barrier of a metal precursor, or on a nitride, was checked. As a rough test of energies, one molecule's ligand exchanges in r²SCAN+rVV10 released this share of a whole cycle's measured heat, which includes the film's condensation: 72% for Al₂O₃. RPBE has no dispersion term, so can put a state that dispersion binds, as it does a large adsorbed molecule, far too high. The methods' agreement is therefore also counted without it."}], "members": [{"member": "SiCl₄", "r²SCAN+rVV10": 1.23, "CCSD(T) on a cluster": 1.09, "HSE06-D3(BJ)": 1.19, "rev-vdW-DF2": 1.22, "RPBE": 1.27, "ωB97M-V": 1.1}, {"member": "SiHCl₃", "note": "Its own record lists a doubt. Its largest rise ends at a product far above its lowest.", "r²SCAN+rVV10": 1.14, "HSE06-D3(BJ)": 1.09, "rev-vdW-DF2": 1.11, "RPBE": 1.14, "ωB97M-V": 1.02}, {"member": "SiH₂Cl₂", "note": "Its own record lists a doubt. Its step draws two distant sites together, and its energies may be far lower at a closer pair. Its largest rise ends at a product far above its lowest.", "r²SCAN+rVV10": 1.18, "HSE06-D3(BJ)": 1.14, "rev-vdW-DF2": 1.15, "RPBE": 1.13, "ωB97M-V": 1.08}, {"member": "Si₂Cl₆", "note": "Its own record lists a doubt. Its step draws two distant sites together, and its energies may be far lower at a closer pair. Its largest rise ends at a product far above its lowest.", "r²SCAN+rVV10": 0.84, "HSE06-D3(BJ)": 0.72, "rev-vdW-DF2": 0.83, "RPBE": 1.05, "ωB97M-V": 0.71}], "agreement": {"margin": 0.03, "all methods but CCSD(T) on a cluster and RPBE": {"on_each_member's_sign": {"agree": 4, "disagree": 0}, "on_each_pair's_order": {"agree": 5, "disagree": 0, "too_close_to_tell": 1}}, "all methods": {"on_each_member's_sign": {"agree": 4, "disagree": 0}, "on_each_pair's_order": {"agree": 4, "disagree": 0, "too_close_to_tell": 2}}, "HSE06-D3(BJ) against r²SCAN+rVV10": {"on_each_member's_sign": {"agree": 4, "disagree": 0}, "on_each_pair's_order": {"agree": 6, "disagree": 0}, "mean_difference": -0.0625, "mean_absolute_difference_as_percent_of_the_mean_size": 5.7, "mean_absolute_difference_in_changes_between_members_as_percent_of_their_mean_size": 20.7}, "rev-vdW-DF2 against r²SCAN+rVV10": {"on_each_member's_sign": {"agree": 4, "disagree": 0}, "on_each_pair's_order": {"agree": 6, "disagree": 0}, "mean_difference": -0.02, "mean_absolute_difference_as_percent_of_the_mean_size": 1.8, "mean_absolute_difference_in_changes_between_members_as_percent_of_their_mean_size": 6.6}, "ωB97M-V against r²SCAN+rVV10": {"on_each_member's_sign": {"agree": 4, "disagree": 0}, "on_each_pair's_order": {"agree": 5, "disagree": 0, "too_close_to_tell": 1}, "mean_difference": -0.12, "mean_absolute_difference_as_percent_of_the_mean_size": 10.9, "mean_absolute_difference_in_changes_between_members_as_percent_of_their_mean_size": 8.3}, "RPBE against r²SCAN+rVV10": {"on_each_member's_sign": {"agree": 4, "disagree": 0}, "on_each_pair's_order": {"agree": 5, "disagree": 0, "too_close_to_tell": 1}, "mean_difference": 0.05, "mean_absolute_difference_as_percent_of_the_mean_size": 6.8, "mean_absolute_difference_in_changes_between_members_as_percent_of_their_mean_size": 67.8}}}]}